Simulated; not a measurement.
{"formula": "Lu2Se3", "space_group": "Fddd", "property": "lattice thermal conductivity", "of": {"temperature_K": 300}, "method": {"name": "the phonons' Boltzmann equation with three-phonon, four-phonon and isotope scattering, and wave-like tunnelling between branches, on forces from r²SCAN+rVV10", "program": "The DFT code, phono3py 4.13 and FourPhonon 1.3, with our own scripts for the force constants", "known_error": "In our test of r²SCAN near 300 K on 44 crystals that are bonded in three dimensions, it lay typically 13% above single crystals' measured values and 50% above polycrystals', and one in ten was off by a factor of 2."}, "notes": ["The conductivity is a mean over directions, for the perfect lattice as it is at 0 K, whether or not that survives to this temperature.", "The force constants were fitted to the forces in 70 randomly displaced supercells, with Born charges found by perturbation theory with r²SCAN.", "The strongest bonds set the cubic forces' share, which says little of a loosely held atom.", "The carriers' medians are weighted by the heat that each mode carries, and that of the free path needn't be the product of the other two. These medians follow whichever modes still carry the heat, so more scattering can raise them.", "Branches are counted from the lowest at each wavevector.", "The phonons' mesh has 300 wavevectors, and a listed mode's share of the heat is that of all its equivalent wavevectors together. The modes nearest Γ also stand for the longer waves that the mesh misses, so their shares, and those of the lowest frequencies, depend on the mesh.", "Tunnelling between branches is in the conductivity, and is left out of the shares of the heat and of the medians.", "An element's sites are numbered in the order in which the structure lists them.", "Wavevectors q are in the reciprocal axes of the conventional cell.", "The remaining notes are on the crystal's structure and ground state.", "The gap in r²SCAN+rVV10 is typically 20 to 30% too narrow, by our tests."], "caution": "The crystal's structure or ground state is in some doubt; see the notes after the results.", "values": {"conductivity_W_per_m_K": 3.1, "conductivity_by_axis_W_per_m_K": {"a": 3.1, "b": 3.0, "c": 3.0}, "isotopically_pure_conductivity_W_per_m_K": 3.1, "conductivity_in_100_nm_grains_W_per_m_K": 1.7, "conductivity_by_axis_within_one_100_nm_grain_W_per_m_K": {"a": 1.8, "b": 1.7, "c": 1.7}, "frequency_below_which_heat_is_carried_in_100_nm_grains_cm-1": {"50%": 43, "90%": 93}, "percent_of_heat_by_the_lowest_three_branches_in_100_nm_grains": 53, "lattice_thermal_diffusivity_mm2_per_s": 2.0, "isochoric_heat_capacity_MJ_per_m3_K": 1.51, "heat_carriers": {"median_free_path_nm": 65, "median_speed_km_per_s": 1.8, "median_lifetime_ps": 30, "percent_of_heat_capacity_that_carries_half_the_heat": 0.69}, "frequency_below_which_heat_is_carried_cm-1": {"50%": 34, "90%": 74}, "percent_of_heat_by_frequency_cm-1": {"0 to 10": 4, "10 to 20": 23, "20 to 30": 18, "30 to 40": 21, "40 to 50": 12, "50 to 60": 8, "60 to 70": 4, "70 to 80": 2, "80 to 90": 2, "90 to 100": 2, "over 100": 4}, "percent_of_heat_by_branch": {"1": 30, "2": 19, "3": 20, "4": 8, "5": 8, "6": 2, "7 to 60": 14}, "modes_that_carry_the_most_heat": [{"branch": 2, "at": "q = (0, 1/5, 0)", "equivalent_wavevectors": 2, "frequency_cm-1": 12, "speed_km_per_s": 1.9, "lifetime_ps": 340, "percent_of_heat": 3.7}, {"branch": 1, "at": "q = (0, 0, 1/3)", "equivalent_wavevectors": 2, "frequency_cm-1": 9, "speed_km_per_s": 1.9, "lifetime_ps": 500, "percent_of_heat": 3.6}, {"branch": 1, "at": "q = (0, 1/5, 0)", "equivalent_wavevectors": 2, "frequency_cm-1": 12, "speed_km_per_s": 1.9, "lifetime_ps": 330, "percent_of_heat": 3.5}, {"branch": 1, "at": "q = (1/5, 0, 1/3)", "equivalent_wavevectors": 4, "frequency_cm-1": 19, "speed_km_per_s": 1.8, "lifetime_ps": 160, "percent_of_heat": 3.4}, {"branch": 1, "at": "q = (1/5, 0, 0)", "equivalent_wavevectors": 2, "frequency_cm-1": 17, "speed_km_per_s": 1.9, "lifetime_ps": 210, "percent_of_heat": 3.3}, {"branch": 3, "at": "q = (1/5, 1/5, 0)", "equivalent_wavevectors": 4, "frequency_cm-1": 34, "speed_km_per_s": 3.0, "lifetime_ps": 53, "percent_of_heat": 2.9}, {"branch": 3, "at": "q = (0, 0, 1/3)", "equivalent_wavevectors": 2, "frequency_cm-1": 18, "speed_km_per_s": 3.7, "lifetime_ps": 100, "percent_of_heat": 2.8}, {"branch": 3, "at": "q = (1/5, 1/5, 1/3)", "equivalent_wavevectors": 8, "frequency_cm-1": 38, "speed_km_per_s": 3.0, "lifetime_ps": 29, "percent_of_heat": 2.7}], "heat_capacity_weighted_anharmonic_linewidth_percent_of_frequency": 1.0, "cubic_forces_at_classical_thermal_displacements_percent_of_harmonic": 17, "four_phonon_percent_of_heat_carrying_phonons_scattering": 4, "tunnelling_percent_of_conductivity": 5}, "structure": {"origin_choice": 2, "cell": {"a": 7.962, "b": 11.194, "c": 23.798}, "sites": [["Lu", "16g", 0.125, 0.125, 0.0413], ["Lu", "16g", 0.125, 0.125, 0.3771], ["Se", "16e", 0.3709, 0.125, 0.125], ["Se", "32h", 0.1198, 0.3734, 0.2068]], "relaxed_in": "r²SCAN+rVV10", "starting_structure": "a calculated one from the Materials Project"}, "ground_state": {"method": "r²SCAN+rVV10", "program": "dft", "energy_above_hull_meV_per_atom": 0, "magnetic_order": "none"}, "notes_on_the_results": {"notes": ["The conductivity would be 4% higher without four-phonon scattering, and 5% higher in the relaxation-time approximation.", "Our own correction for the longest sound waves, which phono3py's mesh samples poorly, gives 15% of the conductivity.", "The grains' walls are taken to scatter every phonon. The conductivity in grains includes 0.16 W/(m K) of tunnelling, which was calculated again with the walls' scattering added to the modes' widths. The values by axis within one grain include tunnelling.", "Tunnelling isn't calculated again for the mean values without four-phonon scattering and with one isotope of each element, but is held at 0.16 W/(m K).", "By the fitted force constants, the lowest optical mode at Γ is 40 cm⁻¹, moving the atoms mostly along b, with 72% of its kinetic energy on Lu (50% on Lu2 and 21% on Lu1) and 28% on Se (15% on Se1 and 13% on Se2); and the lowest mode of the waves that double the cell, at the zone-boundary point q = (0, 0, 1), is 26 cm⁻¹, moving the atoms mostly along b, with 63% of its kinetic energy on Lu (35% on Lu2 and 28% on Lu1) and 37% on Se (23% on Se2 and 14% on Se1). Under 40 cm⁻¹ the fit can be off by tens of cm⁻¹, and can hide a weak instability. A mode can be low because its atoms are heavy, so these shares needn't show which atom is held most loosely.", "A separate calculation of its harmonic spectrum, by frozen waves, found no imaginary mode at its own wavevectors.", "The remaining notes are on the crystal's structure and ground state.", "Learned potentials relaxed some other structures of this formula and put them higher, and DFT didn't calculate them, so one may still be lower."]}, "run_times": {"this_property": ["Drawing of randomly displaced supercells: 1 s on 4 vCPUs (Intel Xeon).", "r²SCAN+rVV10 single point, 74 runs: from 24 s (60 atoms, 4 k-points) to 2.7 min (100 atoms, 2×2×2 k-mesh) on 16 vCPUs, summing to 91 min.", "r²SCAN DFPT permittivity and Born charges with their ground state (20 atoms, 32 k-points, further k-points of its own for the field's response): 4.2 min on 16 vCPUs (Intel Xeon).", "phono3py and FourPhonon, phonon Boltzmann transport with three-phonon scattering and randomly sampled four-phonon processes, after a fit of force constants to given forces (20 atoms, 300 three-phonon q-points): 3.9 min on 16 vCPUs (AMD EPYC).", "Together these used 26 vCPU-hours."]}}